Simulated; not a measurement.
{"formula": "SrPdS2", "space_group": "Cmcm", "property": "band gap under pressure", "method": {"name": "r²SCAN, from cells of slightly less and more volume with the shape and atoms relaxed, at 0 K", "program": "dft", "known_error": "In our tests of r²SCAN on nine mostly stiff crystals without moments, the gap's dE/d ln V was on average 1.0 eV from the measured one and its dE/dP 7 meV per GPa, though a soft crystal's error per GPa can be many times that."}, "caution": "Some of these results are doubtful; see the notes after them.", "structure": {"cell": {"a": 6.716, "b": 9.944, "c": 5.629}, "sites": [["Sr", "4c", 0, 0.3515, 0.25], ["Pd", "4a", 0, 0, 0], ["S", "8g", 0.2417, 0.1008, 0.25]], "relaxed_in": "r²SCAN", "starting_structure": "a calculated one from the Open Quantum Materials Database"}, "values": {"gap_slope_with_pressure_meV_per_GPa": -105, "gap_slope_with_log_volume_eV": 4.8, "least_direct_gap_slope_with_log_volume_eV": 4.78, "hydrostatic_bulk_modulus_GPa": 45.9}, "ground_state": {"method": "r²SCAN", "program": "dft", "energy_above_hull_meV_per_atom": 91, "band_gap_eV": 0.55, "magnetic_order": "none"}, "notes_on_the_results": {"notes": ["With 2% less and more volume (steps of 0.02 in ln V), and the shape and atoms relaxed, the pressure changes by +0.97 and −0.87 GPa, which is a bulk modulus of 45.9 GPa. Each 1% of volume changes a by 0.32%, b by 0.21% and c by 0.46%.", "The r²SCAN gap changes by −97 meV when squeezed and by +96 meV when stretched, so dE/d ln V is 4.80 eV and dE/dP is −104.6 meV per GPa.", "The least direct gap changes by −96 meV when squeezed and by +95 meV when stretched, so its dE/d ln V is 4.78 eV and its dE/dP is −104.0 meV per GPa.", "In this method a strain lowers the structure's energy, so it is mechanically unstable, and these results are for it with its symmetry kept.", "The remaining notes are on the crystal's structure and ground state.", "At its size, the gap in r²SCAN is typically 20 to 40% too narrow, by our tests, and can be under half the real one."]}, "run_times": {"this_property": ["r²SCAN relaxation in a fixed cell, 6 runs (8 atoms, 192 k-points): from 9 s (1 step) to 15 s (4 steps) on 16 vCPUs (Intel Xeon), summing to 70 s.", "r²SCAN single point with band energies, 3 runs (8 atoms): from 14 s (144 k-points, bands at 37 k-points) to 15 s (128 k-points, bands at 60 k-points) on 4 vCPUs (Intel Xeon), summing to 43 s.", "Together these used 22 vCPU-minutes."]}}